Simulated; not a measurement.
{"formula": "Sr2CuHfSe5", "space_group": "Cmc2_1", "property": "orbital make-up of the electronic states", "method": {"name": "r²SCAN+rVV10, with Löwdin's projections of the states", "program": "our DFT code", "known_error": "In our tests on 61 crystals, our DFT code and VASP agreed within 0.05 eV on a centre and 1 point on a share nine times in ten, but another choice of orbitals often changes a share by 10 to 60% of itself, and typically moves a centre by 0.1 eV, or by 0.3 for an early metal's d and 0.7 for a metal's p."}, "notes": ["Our DFT code projects the states on free atoms' orbitals, made orthogonal by Löwdin's method, and our own script averages over energy, so counts and shares are approximate.", "A shell's centre is the mean energy of the middle 80% of its filled states, over all its element's atoms, and its marks are the means around their 10% and 90% points. Its count includes its share of the bonds, so a formally empty shell has one too.", "Energies are from the Fermi level, and states are counted down to −12 eV, or −17 for Hf 5d and Se 4p. A shell may have gaps between its marks, so its centre is a mean and needn't be a level. Weight in a distant band can pull a mark far out, and the centre too.", "Densities of states are of both spins, and are converged to about 5%, except beside narrow peaks and in dips. Those at the Fermi level are averaged over about 0.1 eV, so beside a steep edge they take in its tail.", "The rest of the states lies in shells that aren't named, such as most elements' outer s, or in no orbital, as between the atoms. Most metals' empty p shells aren't projected on, so their neighbours' counts and shares take in part of that weight.", "The empty d shell of Sr is projected on for the shares, and not for the counts.", "The d shell of Sr is wide enough to take in part of the neighbours' states, so its weight at the Fermi level can be too high.", "These states are calculated without spin–orbit coupling, which would split Hf 5d and Se 4p."], "values": {"filled_shells": {"Cu 3d": {"electrons_per_atom": 9.6, "centre_eV": -2.42, "lower_mark_eV": -3.7, "upper_mark_eV": -0.8}, "Hf 5d": {"electrons_per_atom": 2.6, "centre_eV": null, "lower_mark_eV": null, "upper_mark_eV": -1.4}, "Se 4p": {"electrons_per_atom": 4.9, "centre_eV": -2.43, "lower_mark_eV": -4.3, "upper_mark_eV": -0.7}}, "states_at_the_fermi_level_per_eV_per_atom": 0.37, "mean_states_per_eV_per_atom_in_ranges_from_the_fermi_level": {"−1.5 to 0 eV": 0.72, "−0.3 to 0 eV": 0.4, "0 to 0.3 eV": 0.28, "0 to 1.5 eV": 0.11}, "shares_at_the_fermi_level_percent": {"Se 4p": 69, "Cu 3d": 21, "Hf 5d": 4, "Sr 4d": 3, "the rest": 3}, "states_at_the_fermi_level_per_eV_per_atom_of_its_element": {"Sr 4d": 0.042, "Cu 3d": 0.7, "Hf 5d": 0.13, "Se 4p": 0.46}}, "structure": {"cell": {"a": 3.967, "b": 17.894, "c": 12.468}, "sites": [["Sr", "4a", 0, 0.1182, 0], ["Sr", "4a", 0, 0.1206, 0.3613], ["Cu", "4a", 0, 0.4353, 0.2577], ["Hf", "4a", 0, 0.1963, 0.6714], ["Se", "4a", 0, 0.0456, 0.6569], ["Se", "4a", 0, 0.297, 0.0259], ["Se", "4a", 0, 0.3031, 0.3205], ["Se", "4a", 0, 0.3445, 0.6791], ["Se", "4a", 0, 0.4997, 0.4226]], "relaxed_in": "r²SCAN+rVV10", "starting_structure": "a calculated one from the Alexandria database"}, "ground_state": {"method": "r²SCAN+rVV10", "program": "our DFT code", "energy_above_hull_meV_per_atom": 37, "magnetic_order": "none"}, "notes_on_the_results": {"notes": ["Part of Hf 5d lies far down, among the s bands, which pull its lower mark down to −10.5 eV, and can pull its centre too, which comes out at −3.56 eV, so neither is given as a value.", "Within 1.5 eV of the Fermi level the density of states, per eV and atom and averaged over about 0.1 eV, is highest (1.06) at the lower end of that range. Unaveraged, it is under 0.002, as in a gap or a very light band, from about +0.58 to +0.83 eV."]}, "run_times": {"this_property": ["Our DFT code, r²SCAN+rVV10 single point with density of states, 2 runs (18 atoms, 243 k-points, 1,734-point k-mesh for the density of states): 5.6 to 6.1 min each on 16 vCPUs (AMD EPYC).", "Of these, the runs added for the analysis of the shells (methods run: r²SCAN+rVV10) used 98 vCPU-minutes.", "Of these, the runs added for the analysis of the Fermi level (methods run: r²SCAN+rVV10) used 89 vCPU-minutes.", "A calculation may also rest on runs that weren't added for it."]}}